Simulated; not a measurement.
{"formula": "CdZnTe2", "space_group": "Cm", "property": "point defect", "of": {"defect": "Zn on Cd's site", "site": ["Cd", "2a", 0.2414, 0, 0.9093]}, "method": {"name": "HSE06 supercell at one k-point, with the atoms held where r²SCAN+rVV10 left them after a search in PBEsol, and corrected for its size", "program": "VASP 6.6.1, with our DFT code for the band gap and the permittivities, and pydefect 0.10.1 for the correction"}, "notes": ["Charges from +2 to −4 were calculated, in a supercell of 48 atoms whose images lie 10.6 Å apart. There, at one mean-value k-point, away from Γ, VASP relaxed 25 defect structures with PBEsol, and then, with r²SCAN+rVV10, the best at each charge that the defect held. A relaxation stops, often at its first step in the second functional, once it is predicted to gain under 4 meV more in the first or 8 meV in the second, and that gain is counted. One that runs out of steps may have up to 50 meV left. The size correction (after Kumagai and Oba) uses a static permittivity of 10.0 to 10.6 by axis. Of two sites it is on the one that is lowest at a charge of 0, by 0.00 eV in PBEsol. Its other charges were started only there, and on another site its levels may differ.", "An electron that might trap itself beside it wasn't sought. Only the nearest neighbours are listed, so longer bonds may be left out.", "The remaining notes are on the crystal's structure and ground state.", "The gap in r²SCAN+rVV10 is typically 20 to 30% too narrow, by our tests.", "With spin–orbit coupling a gap in r²SCAN+rVV10 is usually too narrow, so it needn't be nearer the real one than the gap without."], "values": {"host_band_gap_eV": 1.84, "stable_charges": [0], "transition_levels": []}, "structure": {"cell": {"a": 16.469, "b": 4.433, "c": 7.714, "beta": 117.39}, "sites": [["Cd", "2a", 0, 0, 0], ["Cd", "2a", 0.2414, 0, 0.9093], ["Zn", "2a", 0.4921, 0, 0.4873], ["Zn", "2a", 0.7496, 0, 0.4172], ["Te", "2a", 0.0501, 0, 0.6985], ["Te", "2a", 0.3097, 0, 0.3185], ["Te", "2a", 0.5676, 0, 0.248], ["Te", "2a", 0.8088, 0, 0.7966]], "relaxed_in": "r²SCAN+rVV10", "starting_structure": "a calculated one from the Alexandria database"}, "ground_state": {"method": "r²SCAN+rVV10", "program": "our DFT code", "energy_above_hull_meV_per_atom": 19, "magnetic_order": "none"}, "notes_on_the_results": {"notes": ["VASP then ran HSE06 on one of the defect's structures and on the perfect cell, with the atoms held. Those are the states that were stable in r²SCAN or might become so, and the hybrid hasn't tested any other charge. The valence-band top is the perfect cell's highest level, moved by r²SCAN's step from its k-point to the true top, and the gap of 1.8 eV is HSE06's by our DFT code. These values leave out spin–orbit coupling, which narrows the ground state's gap by 0.25 eV.", "The defect is neutral at every Fermi level, with no level found in the gap. No positive state was found to be stable in the gap. No negative state was found to be stable in the gap.", "Counting from the valence-band top, the study from r²SCAN+rVV10's energies, in the same gap, has no level in the gap.", "At a charge of 0, it has 4 Te at 2.65 to 2.68 Å, where Cd had 4 Te at 2.79 to 2.82 Å.", "The remaining notes are on the crystal's structure and ground state.", "Another structure of this formula, one from the Materials Project in space group I-42d, lies 15 meV per atom below the crystal."], "on_the_method": {"known_error": "This sort of defect wasn't checked systematically, but donors' levels deeper than 0.1 eV were 0.3 eV from measured ones on average, and anion vacancies' 0.5 eV."}}, "run_times": {"this_property": ["Our DFT code, r²SCAN single point, 2 runs (8 atoms): 11 s (45 k-points) and 26 s (160 k-points) on 4 vCPUs (AMD EPYC).", "Our DFT code, r²SCAN single point with band energies, 2 runs (8 atoms, 45 k-points): 12 s (bands at 5 k-points) and 32 s (bands at 92 k-points) on 4 vCPUs (AMD EPYC).", "Our DFT code, HSE06 single point (8 atoms, 72 k-points): 2.5 min on 16 vCPUs (AMD EPYC).", "Our DFT code, r²SCAN single point with band energies (8 atoms, 80 k-points, bands at 4 k-points): 19 s on 4 vCPUs (AMD EPYC).", "Our DFT code, r²SCAN DFPT Γ-point phonons, permittivity and Born charges with their ground state (8 atoms, 96 k-points, 450-point k-mesh for the density and further k-points of its own for the field's response): 2.1 min on 16 vCPUs (AMD EPYC).", "pydefect, finite-size charge corrections, 23 runs: 2 to 3 s each on 4 vCPUs (AMD EPYC), summing to 57 s.", "Its runs, timed or not, include those on the perfect crystal, and the semilocal search for the defect's structures."]}}